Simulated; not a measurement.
{"formula": "SrRh2Ga2", "space_group": "Fddd", "property": "electron–phonon coupling and superconductivity", "method": {"name": "An attempt at harmonic phonons and their coupling to the electrons by linear response in r²SCAN, without spin–orbit coupling", "program": "dft", "known_error": "In our tests on 39 superconductors it gave 0.3 to 5.5 times the measured transition temperature, and typically 1.3 times, on 20 its λ was typically 1.5 times the value inferred from experiment, and a few metals that hardly superconduct, or don't, got transitions of up to 12 K."}, "caution": "The crystal's structure or ground state is in some doubt; see the notes after the results.", "structure": {"origin_choice": 2, "cell": {"a": 5.785, "b": 10.507, "c": 13.393}, "sites": [["Sr", "8a", 0.125, 0.125, 0.125], ["Rh", "16g", 0.125, 0.125, 0.5082], ["Ga", "16f", 0.125, 0.4448, 0.125]], "relaxed_in": "r²SCAN", "starting_structure": "a calculated one from the Materials Project"}, "values": {"electron_phonon_coupling_lambda": null, "superconducting_temperature_K": null}, "ground_state": {"method": "r²SCAN", "program": "dft", "energy_above_hull_meV_per_atom": 0, "magnetic_order": "none"}, "notes_on_the_results": {"notes": ["No value is given. On its mesh of k-points, and without spin–orbit coupling, r²SCAN gives it a gap of about 0.2 eV, so the linear response wasn't started. The crystal may be a semiconductor, or a semimetal whose small pockets that mesh misses.", "The remaining notes are on the crystal's structure and ground state.", "The ground state's bands, in r²SCAN, touch or overlap only slightly, and that functional can close a real gap."]}, "run_times": {"this_property": ["r²SCAN single point, 3 runs (10 atoms): from 7 s (4×4×4 k-mesh) to 18 s (256 k-points) on 4 vCPUs (AMD EPYC), summing to 41 s.", "r²SCAN relaxation (10 atoms, 5×5×5 k-mesh, 2 steps): 7 s on 16 vCPUs (AMD EPYC).", "Together these used 4.6 vCPU-minutes."]}}